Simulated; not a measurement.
{"formula": "La5Si2Sb2", "space_group": "Cmce", "property": "magnetic ordering temperature, exchange couplings and magnons", "method": {"name": "r²SCAN linear response, with a classical Monte Carlo", "program": "The DFT code and UppASD 6.0.2"}, "notes": ["The spins are turned slightly, with all the electrons free to relax, and the energy is mapped on E = −Σ J e·e over pairs of unit vectors, so a positive J favours parallel spins.", "The Curie–Weiss temperature is much rougher than an ordering temperature, and can have the wrong sign where couplings compete.", "A coupling's neighbours are the number of such pairs that an atom of its first site has, on average.", "An element's sites are numbered as they come in the structure.", "The values leave out spin–orbit coupling.", "The remaining notes are on the crystal's structure and ground state.", "r²SCAN+rVV10 can give a metal moments that are too large, or that the real one lacks, and can choose the wrong order."], "caution": "Some of these results are doubtful; see the notes after them.", "values": {"curie_temperature_K": 146, "mean_field_temperature_K": 224, "curie_weiss_temperature_K": 224, "model_keeps_the_order": true, "magnon_bandwidth_meV": 102, "spin_wave_stiffness_meV_Å2": 273, "exchange_stiffness_pJ_per_m": 0.86, "mean_spins_with_what_they_induce_μB": {"La1": 2.13}, "chief_couplings": [{"pair": "La1–La1", "distance_Å": 5.84, "neighbours": 4, "J_meV": 12.9}, {"pair": "La1–La1", "distance_Å": 8.24, "neighbours": 2, "J_meV": -1.7}, {"pair": "La1–La1", "distance_Å": 8.27, "neighbours": 2, "J_meV": 1.4}, {"pair": "La1–La1", "distance_Å": 8.98, "neighbours": 8, "J_meV": 2.1}, {"pair": "La1–La1", "distance_Å": 12.2, "neighbours": 8, "J_meV": -0.6}, {"pair": "La1–La1", "distance_Å": 12.2, "neighbours": 4, "J_meV": 0.2}, {"pair": "La1–La1", "distance_Å": 12.2, "neighbours": 4, "J_meV": -0.2}, {"pair": "La1–La1", "distance_Å": 13.07, "neighbours": 4, "J_meV": -0.8}, {"pair": "La1–La1", "distance_Å": 16.49, "neighbours": 2, "J_meV": 1.2}]}, "structure": {"cell": {"a": 15.954, "b": 8.245, "c": 8.272}, "sites": [["La", "4a", 0, 0, 0], ["La", "16g", 0.1311, 0.1769, 0.3247], ["Si", "8f", 0, 0.1086, 0.6081], ["Sb", "8d", 0.2078, 0, 0]], "relaxed_in": "r²SCAN+rVV10", "starting_structure": "a calculated one from the Alexandria database"}, "ground_state": {"method": "r²SCAN+rVV10", "program": "dft", "energy_above_hull_meV_per_atom": 7, "magnetic_order": "ferromagnetic"}, "notes_on_the_results": {"notes": ["No d or f shell in it has a moment of over 0.25 μB, so the model takes the atoms with the largest moments for its spins. Such moments needn't act as rigid spins, so its temperatures may be far off.", "In this calculation it is a metal. The moment on La2 (0.30 μB) counts as induced, and not as a spin. Induced moments are by Hirshfeld's partitioning.", "All of one atom's couplings add up to: La1 +58.0 meV. The model fades them out between 12 and 24 Å, and each sum is of the faded ones, though the chief couplings are given whole.", "In the model this order is stable against every small turn, so no spiral, canting or other order lies lower.", "The magnons are from linear spin-wave theory without anisotropy. Their stiffness is the geometric mean of three principal values that run from 200 to 340 meV Å². The higher magnons would be broadened by the electrons' spin flips.", "The response is on a k-mesh of 216 points, with a smearing of 0.1 eV.", "A metal's distant couplings converge slowly. In our test on 142 metals of up to 16 atoms, by the force theorem, a k-mesh 1.5 times as fine, with the couplings faded out by 36 Å, changed the mean-field temperature by a median 1%. It changed those stiffnesses and magnon speeds that we would give as values by a median 3%, and one in ten by over 14%, and it reversed the order's stability against small turns in 9 of the metals."]}, "run_times": {"this_property": ["r²SCAN single point (18 atoms, 36 k-points, spin-polarised, light settings): 46 s on 4 vCPUs (AMD EPYC).", "r²SCAN single point with exchange couplings (18 atoms, 216 k-points, spin-polarised): 13 min on 16 vCPUs (Intel Xeon).", "UppASD, classical Heisenberg Monte Carlo temperature scan with the model's ground state and spin waves (2 spins and 210 couplings per cell, supercells of some thousands of spins): 2.4 min on 2 vCPUs (AMD EPYC).", "Together these used 3.7 vCPU-hours."]}}